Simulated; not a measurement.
{"formula": "Mg2RhO2(BO3)", "space_group": "Pbam", "property": "band gap", "method": {"name": "HSE06, without phonons or spin–orbit coupling, but for the values that name the coupling", "program": "dft", "known_error": "In our tests on 13 compounds of Ru, Rh or Os without moments, to which it gave under 2.3 eV, HSE06's gap was always wider than the measured one, by 0.35 eV on average."}, "notes": ["If this gap lies between the filled and the empty d levels of Rh, excitations within that shell can absorb light far below it."], "values": {"band_gap_eV": 3.54, "gap_type": "direct", "valence_top_at": "Γ", "conduction_bottom_at": "Γ", "least_direct_gap_eV": 3.54, "band_gap_with_spin_orbit_eV": 3.53}, "structure": {"cell": {"a": 9.201, "b": 12.188, "c": 3.093}, "sites": [["Mg", "2a", 0, 0, 0], ["Mg", "2d", 0, 0.5, 0.5], ["Mg", "4g", 0.0026, 0.2818, 0], ["Rh", "4h", 0.2437, 0.1114, 0.5], ["B", "4h", 0.229, 0.8595, 0.5], ["O", "4g", 0.1072, 0.1421, 0], ["O", "4g", 0.1137, 0.577, 0], ["O", "4h", 0.123, 0.358, 0.5], ["O", "4h", 0.1481, 0.9563, 0.5], ["O", "4h", 0.1498, 0.7625, 0.5]], "relaxed_in": "r²SCAN", "starting_structure": "a guess, made by putting other elements into another crystal's structure, and relaxing or resizing it with learned potentials"}, "ground_state": {"method": "r²SCAN", "program": "dft", "energy_above_hull_meV_per_atom": 0, "band_gap_eV": 1.93, "magnetic_order": "none"}, "notes_on_the_results": {"notes": ["The gap with spin–orbit coupling is HSE06's, less the 0.01 eV that the coupling takes from the gap in r²SCAN on this structure."]}, "run_times": {"this_property": ["HSE06 single point with band energies (36 atoms, 24 k-points, bands at 7 k-points): 31 s on 16 vCPUs (AMD EPYC).", "r²SCAN+SOC single point with band energies (36 atoms, 24 k-points, with a search for the band edges over many further k-points): 37 s on 16 vCPUs (AMD EPYC).", "Together these used 18 vCPU-minutes.", "Of these, the runs added for a study of the band edges with spin–orbit coupling (methods run: r²SCAN+SOC) used 9.9 vCPU-minutes.", "A calculation may also rest on runs that weren't added for it."]}}